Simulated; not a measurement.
{"formula": "Zr4ZnGa", "space_group": "P4/mcc", "property": "relaxed structure and formation energy", "method": {"name": "r²SCAN", "program": "dft", "known_error": "On alloys and other crystals with few anions or none in our tests, it missed measured formation enthalpies by 0.05 eV per atom and volumes by 1.5% on average. Its competing phases and elements may have used any of our builds. Put on one zero, their energies agreed within 0.13 meV per atom in nine of ten, but about one magnetic run in fifty ended in another state."}, "notes": ["A learned potential took the relaxation's first steps, and DFT finished it. No distortion of lower symmetry was looked for, except any that an order of spins or orbitals brings, so the crystal may be unstable against one.", "The hull is built from a list of measured and predicted phases of these elements, in the same method. Most of those were relaxed by a learned potential and then loosely by DFT, which in a few left the potential's cell as it was.", "In our tests the cohesive energies of 22 transition metals missed by 0.4 eV per atom on average, and a compound carries its elements' errors in proportion.", "The states at the Fermi level are averaged over about 0.1 eV.", "The formation energy is relative to ω-Zr (lower in r²SCAN than its usual form), hcp Zn and α-Ga."], "structure": {"cell": {"a": 6.829, "c": 5.204}, "sites": [["Zr", "8m", 0.1532, 0.3485, 0], ["Zn", "2a", 0, 0, 0.25], ["Ga", "2c", 0.5, 0.5, 0.25]], "relaxed_in": "r²SCAN", "before_relaxation": {"source": "a calculated one from the Alexandria database", "space_group": "P4/mcc", "cell": {"a": 6.889, "c": 5.158}, "sites": [["Zr", "8m", 0.153, 0.3485, 0], ["Zn", "2a", 0, 0, 0.25], ["Ga", "2c", 0.5, 0.5, 0.25]]}}, "values": {"formation_energy_eV_per_atom": -0.352, "energy_above_hull_meV_per_atom": 20, "cohesive_energy_eV_per_atom": 4.86, "band_gap_eV": 0.0, "states_at_fermi_level_per_eV_per_atom": 0.99, "unenhanced_sommerfeld_coefficient_mJ_per_K2_per_mol_of_atoms": 2.34, "density_g_per_cm3": 6.84, "volume_Å3_per_atom": 20.23, "magnetic_order": "none", "dimensions_of_bonding": 3, "is_polar": false, "nearest_neighbours_Å": {"Ga–Ga": 2.6, "Zn–Zn": 2.6, "Zr–Ga": 2.89}, "neighbours": {"Zr": "2 Ga at 2.89 Å, 2 Zn at 2.91 Å and 11 Zr at 2.94 to 3.68 Å", "Zn": "2 Zn at 2.60 Å (180° apart) and 8 Zr at 2.91 Å", "Ga": "2 Ga at 2.60 Å (180° apart) and 8 Zr at 2.89 Å"}, "lowest_mixture_of_other_formulas": [{"formula": "Zr2Ga", "space_group": "I4/mcm", "share_of_atoms": 0.5, "formation_energy_eV_per_atom": -0.53, "structure_is_from": "the Materials Project"}, {"formula": "ZrZn", "space_group": "Pm-3m", "share_of_atoms": 0.333, "formation_energy_eV_per_atom": -0.322, "structure_is_from": "the Materials Project"}, {"formula": "Zr", "share_of_atoms": 0.167}], "energy_above_that_mixture_meV_per_atom": 20}, "notes_on_the_results": {"notes": ["Another structure of this formula, one from Alexandria in space group I422, lies 2 meV per atom below the crystal, which counts as a tie, and has nearly the same volume.", "No lower state came from starting with parallel or opposed spins."]}, "run_times": {"relaxation_and_ground_state": ["The learned potential PET-MAD, first guess at the structure, which DFT may not use (12 atoms): 10 s on 4 vCPUs (AMD EPYC).", "r²SCAN single point, 7 runs (12 atoms): from 10 s (175 k-points, light settings) to 25 s (350 k-points) on 4 vCPUs, summing to 1.9 min.", "r²SCAN single point, 12 runs (spin-polarised, light settings): from 7 s (24 atoms, 64 k-points) to 21 s (12 atoms, 175 k-points) on 16 vCPUs, summing to 2.1 min.", "r²SCAN relaxation, 2 runs (12 atoms): 8 s (160 k-points, 6 steps) and 14 s (350 k-points, 5 steps) on 16 vCPUs (AMD EPYC).", "r²SCAN single point with band energies (12 atoms, 180 k-points, bands at 118 k-points): 12 s on 16 vCPUs (AMD EPYC).", "Together these used 52 vCPU-minutes."]}}